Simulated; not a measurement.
{"formula": "Rb3AuI2", "space_group": "Immm", "property": "relaxed structure and formation energy", "method": {"name": "r²SCAN+rVV10", "program": "our DFT code"}, "notes": ["A learned potential took the relaxation's first steps, and DFT finished it. No distortion of lower symmetry was looked for, except any that an order of spins or orbitals brings, so the crystal may be unstable against one.", "The values with spin–orbit coupling rest on a further run, with no atom moved. All the others leave it out. In our tests on six compounds, our DFT code and VASP differed by 0.01 eV per atom on average in the coupling's effect on the formation energy.", "The hull is built from a list of measured and predicted phases of these elements, in the same method. Most of those were relaxed by a learned potential and then loosely by DFT, which in a few left the potential's cell as it was.", "In our tests the cohesive energies of 22 transition metals missed by 0.4 eV per atom on average, and a compound carries its elements' errors in proportion.", "A label such as Rb1 counts that element's sites, in the structure's order.", "The formation energy is relative to bcc Rb, fcc Au and solid I₂.", "Our list of phases has no other structure of this formula, so none was compared.", "In our tests on compounds of Rh, Ir, Pd, Pt or Au with oxygen or a halogen, the gap in r²SCAN+rVV10 was typically 30 to 50% narrower than HSE06's, which may itself be too wide."], "structure": {"cell": {"a": 5.057, "b": 7.183, "c": 15.192}, "sites": [["Rb", "2a", 0, 0, 0], ["Rb", "4i", 0, 0, 0.3428], ["Au", "2d", 0.5, 0, 0.5], ["I", "4j", 0.5, 0, 0.1698]], "relaxed_in": "r²SCAN+rVV10", "before_relaxation": {"source": "a calculated one, made by putting other elements into a structure from the Materials Project or the Crystallography Open Database and relaxing it with the learned potential PET-OMat", "space_group": "Immm", "cell": {"a": 5.202, "b": 7.387, "c": 15.65}, "sites": [["Rb", "2a", 0, 0, 0], ["Rb", "4i", 0, 0, 0.3408], ["Au", "2d", 0.5, 0, 0.5], ["I", "4j", 0.5, 0, 0.1677]]}}, "values": {"formation_energy_eV_per_atom": -1.182, "energy_above_hull_meV_per_atom": 45, "cohesive_energy_eV_per_atom": 2.72, "band_gap_eV": 3.73, "gap_is_direct": true, "least_direct_gap_eV": 3.73, "density_g_per_cm3": 4.26, "volume_Å3_per_atom": 45.99, "magnetic_order": "none", "formation_energy_with_spin_orbit_eV_per_atom": -1.15, "band_gap_with_spin_orbit_eV": 3.64, "least_direct_gap_with_spin_orbit_eV": 3.64, "dimensions_of_bonding": 3, "is_polar": false, "nearest_neighbours_Å": {"Rb–Au": 3.48, "Rb–I": 3.6}, "neighbours": {"Rb1": "2 Au at 3.59 Å and 4 I at 3.61 Å", "Rb2": "2 Au at 3.48 Å and 4 I (2 at 3.60 and 2 at 3.65 Å)", "Au": "6 Rb (4 at 3.48 and 2 at 3.59 Å) [octahedron, angles 87 to 93°]", "I": "6 Rb (2 at 3.60, 2 at 3.61 and 2 at 3.65 Å) [IRb₆ octahedron]"}, "lowest_mixture_of_other_formulas": [{"formula": "RbI", "space_group": "Fm-3m", "share_of_atoms": 0.667, "formation_energy_eV_per_atom": -1.71, "structure_is_from": "the Materials Project"}, {"formula": "RbAu", "space_group": "Cmcm", "share_of_atoms": 0.333, "formation_energy_eV_per_atom": -0.26, "structure_is_from": "Alexandria"}], "energy_above_that_mixture_meV_per_atom": 45}, "notes_on_the_results": {"notes": ["The RbAu in the mixture lies 20 meV per atom below a measured form, which is in space group Pm-3m (COD 1517938).", "No moments survive from a start with parallel spins.", "The band gap is direct, at the zone-boundary point k = (0.5, 0.5, 0). The valence bands are as high at the zone-boundary point k = (0.5, 0.5, 0.5), to within 0.01 eV. Here k is in the reciprocal axes of the conventional cell."], "on_the_method": {"known_error": "On compounds with a large volume per atom in our tests, it missed measured formation enthalpies by 0.06 eV per atom and volumes by 1.7% on average. Its competing phases and elements may have used any of our builds. Put on one zero, their energies agreed within 0.13 meV per atom in nine of ten, but about one magnetic run in fifty ended in another state."}}, "run_times": {"relaxation_and_ground_state": ["The learned potential PET-MAD, first guess at the structure, which DFT may not use (6 atoms): 9 s on 4 vCPUs (AMD EPYC).", "Our DFT code, r²SCAN+rVV10 single point, 2 runs (6 atoms): 5 s (24 k-points) and 8 s (48 k-points, spin-polarised) on 4 vCPUs (AMD EPYC).", "Our DFT code, r²SCAN+rVV10 relaxation (6 atoms, 48 k-points, 5 steps): 10 s on 4 vCPUs (AMD EPYC).", "Our DFT code, r²SCAN+rVV10 relaxation (6 atoms, 144 k-points, 2 steps): 6 s on 16 vCPUs (Intel Xeon).", "Our DFT code, r²SCAN+rVV10 single point with band energies, 2 runs (6 atoms, 48 k-points): 7 s (bands at 15 k-points) and 8 s (bands at 44 k-points) on 4 vCPUs (AMD EPYC).", "Our DFT code, r²SCAN+rVV10+SOC single point with band energies (6 atoms, 24 k-points, bands at 9 k-points): 12 s on 4 vCPUs (AMD EPYC).", "Together these used 5.5 vCPU-minutes."]}}